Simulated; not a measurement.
{"formula": "Sc6Rh5Ge", "space_group": "Immm", "property": "optical response and colour of a metal", "method": {"name": "r²SCAN", "program": "dft", "known_error": "In our tests on 21 metals, its reflectance near 633 nm missed the measured one by 4 percentage points in the median, but by 19 to 28 in copper, TiN and AuAl₂, and in an earlier test by 38 in VN."}, "notes": ["The spectrum is that of independent particles, without local fields or spin–orbit coupling. The free electrons' damping isn't calculated, but taken as 0.1 eV. The transitions between bands are smeared by 0.1 eV, and their lifetimes, which would smooth peaks and dips, are left out.", "A reflectance is a flat surface's at normal incidence, and the colour is that of its mirror reflection in daylight. They and ε are means over polarisations. The film is free-standing and has that mean ε, and the sunlight is AM1.5G. The sphere is far smaller than the wavelength, and a value for a range is a mean over photon energy. The dip is the lowest clear local minimum from 390 to 750 nm, and its place is only rough.", "The lowest plasmon is taken as the first energy at which ε₁ rises through zero with an ε₂ under 2, or under 5 if that zero is sharp. The strongest peak of energy loss can lie far higher. Over 8 eV ε₁ often grazes zero, so the plasmon can be many eV wide, and another zero could have counted. Its energy hasn't been tested against measurement."], "values": {"unscreened_plasma_energy_of_free_electrons_eV": 3.74, "least_unscreened_plasma_energy_over_polarisations_eV": 3.59, "polarisation_of_plasmon_and_onset": "none, as they are those of the mean ε", "lowest_plasmon_eV": 12.88, "interband_onset_eV": null, "reflectance_percent": {"450 nm": 31, "550 nm": 38, "633 nm": 52, "650 nm": 56}, "permittivity_at_633_nm": {"ε1": -4.2, "ε2": 8.1}, "dip_in_reflectance": {"wavelength_nm": 480, "reflectance_percent": 29}, "interband_ε2": {"0.5 eV": 155, "0.75 eV": 66, "1 eV": 33, "1.25 eV": 18, "1.5 eV": 13, "2 eV": 7.9, "3 eV": 8.3, "5 eV": 12}, "plasmonic_quality_−ε1/ε2_at_633_nm": 0.52, "colour_CIELAB": {"L*": 69, "a*": 10, "b*": 12, "C*": 16}, "sunlight_absorbed_by_an_opaque_piece_percent": 40, "daylight_through_a_10_nm_film_percent": 49, "width_of_hyperbolic_range_eV": 0.0, "absorption_of_a_small_sphere_in_water_um2_per_um3": {"400 to 700 nm": 22, "700 to 1350 nm": 5.8}, "mean_interband_ε2_from_800_to_2500_nm": 46}, "structure": {"cell": {"a": 4.56, "b": 6.472, "c": 13.777}, "sites": [["Sc", "4g", 0, 0.2435, 0], ["Sc", "8l", 0, 0.2527, 0.3312], ["Rh", "2b", 0, 0.5, 0.5], ["Rh", "4i", 0, 0, 0.1668], ["Rh", "4j", 0.5, 0, 0.3322], ["Ge", "2c", 0.5, 0.5, 0]], "relaxed_in": "r²SCAN", "starting_structure": "a calculated one from the Alexandria database"}, "ground_state": {"method": "r²SCAN", "program": "dft", "energy_above_hull_meV_per_atom": 71, "magnetic_order": "none"}, "notes_on_the_results": {"notes": ["The free electrons' plasma energy is 3.74 eV (3.8 along a, 3.6 along b and 3.8 along c). The mean ε₁ first rises through zero at 2.28 eV, but with an ε₂ of 7.1 that is too damped to count as a plasmon. The lowest zero that is sharp, or has little loss, is the plasmon at 12.88 eV.", "Up to 8 eV, the mean ε₂ of the transitions between bands has a local peak of 20 at 4.2 eV. It is already over 1 at 0.3 eV, the lowest energy that is looked at, so no onset is given. A clear window, in which it stays under 1 just above the plasmon, is looked for only where the plasmon lies under 5 eV.", "At 633 nm, depending on the polarisation, it reflects 49% along a, 59% along b and 49% along c, a contrast of 10 points.", "Between 0.5 and 5 eV, a small sphere of it in water absorbs with its most prominent peak at 2.17 eV, where its cross-section for each volume is 28 μm² per μm³ and ε is −2.3 + 7.6i for the polarisation that absorbs most. By 5 eV that cross-section has risen further, to 45. The sphere's plasmon needs ε₁ near −3.5 and a small ε₂.", "From 2.23 eV to 2.34 eV, ε₁ is negative for one polarisation and positive for another. But to count as hyperbolic it has to be larger in size than ε₂ in both, and no such range is 0.05 eV wide. Within that stretch it comes nearest at 2.28 eV, where ε is 0.71 + 6.8i along a, −0.75 + 7.2i along b and −0.06 + 7.4i along c."]}, "run_times": {"this_property": ["r²SCAN single point with independent-particle optics (12 atoms, 320 k-points, 160-point k-mesh for the optics, 200 bands, k·p interpolation between the k-points): 3.3 min on 4 vCPUs (AMD EPYC)."]}}